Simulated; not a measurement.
{"formula": "AgZn3Al2", "space_group": "Pmc2_1", "property": "relaxed structure and formation energy", "method": {"name": "r²SCAN", "program": "dft", "known_error": "On alloys and other crystals with few anions or none in our tests, it missed measured formation enthalpies by 0.05 eV per atom and volumes by 1.5% on average. Its competing phases and elements may have used any of our builds. Put on one zero, their energies agreed within 0.13 meV per atom in nine of ten, but about one magnetic run in fifty ended in another state."}, "notes": ["A learned potential took the relaxation's first steps, and DFT finished it. No distortion of lower symmetry was looked for, except any that an order of spins or orbitals brings, so the crystal may be unstable against one.", "The hull is built from a list of measured and predicted phases of these elements, in the same method. Most of those were relaxed by a learned potential and then loosely by DFT, which in a few left the potential's cell as it was.", "In our tests the cohesive energies of 22 transition metals missed by 0.4 eV per atom on average, and a compound carries its elements' errors in proportion.", "The states at the Fermi level are averaged over about 0.1 eV.", "A label such as Zn1 counts that element's sites, in the structure's order.", "The formation energy is relative to fcc Ag, hcp Zn and fcc Al.", "Our list of phases has no other structure of this formula, so none was compared."], "values": {"formation_energy_eV_per_atom": 0.038, "energy_above_hull_meV_per_atom": 65, "cohesive_energy_eV_per_atom": 2.37, "band_gap_eV": 0.0, "states_at_fermi_level_per_eV_per_atom": 0.29, "unenhanced_sommerfeld_coefficient_mJ_per_K2_per_mol_of_atoms": 0.69, "density_g_per_cm3": 6.41, "volume_Å3_per_atom": 15.45, "magnetic_order": "none", "dimensions_of_bonding": 3, "is_polar": true, "nearest_neighbours_Å": {"Zn–Al": 2.62, "Ag–Zn": 2.66}, "neighbours": {"Ag": "7 Zn at 2.66 to 2.89 Å, 3 Al (1 at 2.72, 1 at 2.76 and 1 at 2.79 Å) and 2 Ag at 2.86 Å [anticuboctahedron]", "Zn1": "7 Al at 2.62 to 2.94 Å, 1 Ag at 2.66 Å and 4 Zn (2 at 2.76 and 2 at 2.81 Å) [anticuboctahedron]", "Zn2": "3 Al (1 at 2.67 and 2 at 2.82 Å), 5 Zn at 2.68 to 2.85 Å and 4 Ag (2 at 2.84 and 2 at 2.89 Å) [anticuboctahedron]", "Zn3": "5 Al (1 at 2.64, 2 at 2.80 and 2 at 2.91 Å), 5 Zn at 2.68 to 2.85 Å and 2 Ag at 2.78 Å [anticuboctahedron]", "Al1": "7 Zn at 2.62 to 2.91 Å, 3 Ag (1 at 2.72, 1 at 2.76 and 1 at 2.79 Å) and 2 Al at 2.81 Å [anticuboctahedron]", "Al2": "8 Zn at 2.64 to 2.94 Å and 4 Al (2 at 2.79 and 2 at 2.81 Å) [anticuboctahedron]"}, "lowest_mixture_of_other_formulas": [{"formula": "AgZn2", "space_group": "Fd-3m", "share_of_atoms": 0.333, "formation_energy_eV_per_atom": -0.048, "structure_is_by_analogy": true}, {"formula": "AgZn5", "space_group": "P-62m", "share_of_atoms": 0.333, "formation_energy_eV_per_atom": -0.032, "structure_is_from": "OQMD"}, {"formula": "Al", "share_of_atoms": 0.333}], "energy_above_that_mixture_meV_per_atom": 65}, "structure": {"cell": {"a": 4.705, "b": 7.993, "c": 4.929}, "sites": [["Ag", "2a", 0, 0.0902, 0], ["Zn", "2a", 0, 0.4228, 0.0057], ["Zn", "2b", 0.5, 0.0835, 0.6593], ["Zn", "2b", 0.5, 0.2519, 0.1499], ["Al", "2a", 0, 0.2498, 0.4958], ["Al", "2b", 0.5, 0.4179, 0.649]], "relaxed_in": "r²SCAN", "before_relaxation": {"source": "a calculated one from the Alexandria database", "space_group": "Pmc2_1", "cell": {"a": 4.865, "b": 7.992, "c": 4.995}, "sites": [["Ag", "2a", 0, 0.0909, 0], ["Zn", "2a", 0, 0.4245, 0.0031], ["Zn", "2b", 0.5, 0.0838, 0.6537], ["Zn", "2b", 0.5, 0.2521, 0.1433], ["Al", "2a", 0, 0.249, 0.4964], ["Al", "2b", 0.5, 0.4189, 0.6394]]}}, "notes_on_the_results": {"notes": ["No lower state came from starting with parallel spins."]}, "run_times": {"relaxation_and_ground_state": ["The learned potential PET-MAD, first guess at the structure, which DFT may not use (12 atoms): 12 s on 4 vCPUs (AMD EPYC).", "r²SCAN single point, 5 runs (12 atoms): from 11 s (180 k-points, light settings) to 26 s (480 k-points) on 4 vCPUs (AMD EPYC), summing to 90 s.", "r²SCAN relaxation, 2 runs (12 atoms): 13 s (192 k-points, 6 steps) and 25 s (480 k-points, 9 steps) on 16 vCPUs (AMD EPYC).", "r²SCAN single point with band energies (12 atoms, 252 k-points, bands at 215 k-points): 14 s on 16 vCPUs (Intel Xeon).", "Together these used 21 vCPU-minutes."]}}